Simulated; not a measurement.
{"formula": "Ca2As", "space_group": "I4/mmm", "property": "electric field gradients and quadrupole couplings", "method": {"name": "r²SCAN+rVV10", "program": "dft", "known_error": "In our tests on 74 crystals, 83 quadrupole couplings of various elements lay typically 10% from the measured ones, and within 25% four times in five, though small ones can be far off."}, "notes": ["The gradients are for atoms at rest. Vzz is the tensor's principal value of largest size. A coupling is the size of eQVzz/h, for the isotope's tabulated quadrupole moment Q (Stone, IAEA, INDC(NDS)-0833, 2021). A site's number counts its element's sites in the structure's order."], "caution": "Some of these results are doubtful; see the notes after them.", "values": {"sites": {"Ca1": {"Vzz_1e21_V_per_m2": -1.06, "asymmetry": 0.97, "isotope": "43Ca", "quadrupole_coupling_size_MHz": 1.05, "highest_NQR_line_MHz": 0.202}, "Ca2": {"Vzz_1e21_V_per_m2": -2.16, "asymmetry": 0.0, "isotope": "43Ca", "quadrupole_coupling_size_MHz": 2.13, "highest_NQR_line_MHz": 0.456}, "As": {"Vzz_1e21_V_per_m2": -3.59, "asymmetry": 0.0, "Vzz_axis": "along c (towards a neighbouring Ca)", "isotope": "75As", "quadrupole_coupling_size_MHz": 27.0, "highest_NQR_line_MHz": 13.5}}}, "structure": {"cell": {"a": 4.529, "c": 15.754}, "sites": [["Ca", "4c", 0, 0.5, 0], ["Ca", "4e", 0, 0, 0.179], ["As", "4e", 0, 0, 0.3656]], "relaxed_in": "r²SCAN+rVV10", "starting_structure": "a calculated one from the Materials Project"}, "ground_state": {"method": "r²SCAN+rVV10", "program": "dft", "energy_above_hull_meV_per_atom": 47, "magnetic_order": "none"}, "notes_on_the_results": {"notes": ["By Löwdin's projections, As's p orbital along the axis of Vzz holds 1.45 electrons, and the two across it 1.42 each on average. These counts move charge from anions to cations, so they compare only between sites with like neighbours, and to about 0.03 electron. In our tests an imbalance of under 0.2 electron followed the gradient poorly.", "At Ca1 and Ca2, a coarser mesh of k-points may change the gradient by up to a quarter, or by 0.04 × 10²¹ V/m² where it is small.", "Where the asymmetry is near 1, Vzz's sign and axis say little."]}, "run_times": {"this_property": ["r²SCAN+rVV10 single point with electric field gradients (6 atoms, 2,700 k-points): 8 s on 16 vCPUs (AMD EPYC).", "r²SCAN+rVV10 single point with electric field gradients (6 atoms, 1,125 k-points): 12 s on 4 vCPUs (AMD EPYC).", "r²SCAN+rVV10 single point (6 atoms, 512 k-points): 17 s on 4 vCPUs (AMD EPYC).", "Together these used 4.1 vCPU-minutes."]}}